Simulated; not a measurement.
{"formula": "Sb4Te3", "space_group": "R-3m", "property": "electron–phonon coupling and superconductivity", "method": {"name": "An attempt at harmonic phonons and their coupling to the electrons by linear response in r²SCAN, without spin–orbit coupling", "program": "dft", "known_error": "In our tests on 39 superconductors it gave 0.3 to 5.5 times the measured transition temperature, and typically 1.3 times, on 20 its λ was typically 1.5 times the value inferred from experiment, and a few metals that hardly superconduct, or don't, got transitions of up to 12 K."}, "notes": ["The run wasn't on the structure given, but on the one to which it relaxes again in r²SCAN without dispersion forces."], "caution": "The crystal's structure or ground state is in some doubt; see the notes after the results.", "values": {"electron_phonon_coupling_lambda": null, "superconducting_temperature_K": null}, "structure": {"cell": {"a": 4.302, "c": 84.315}, "sites": [["Sb", "6c", 0, 0, 0.0319], ["Sb", "6c", 0, 0, 0.2507], ["Sb", "6c", 0, 0, 0.3195], ["Sb", "6c", 0, 0, 0.4626], ["Te", "6c", 0, 0, 0.1058], ["Te", "6c", 0, 0, 0.1841], ["Te", "6c", 0, 0, 0.3958]], "relaxed_in": "r²SCAN+rVV10", "starting_structure": "a measured one from the Crystallography Open Database"}, "ground_state": {"method": "r²SCAN+rVV10", "program": "dft", "energy_above_hull_meV_per_atom": 2, "magnetic_order": "none"}, "notes_on_the_results": {"notes": ["No value is given. On its mesh of k-points, and without spin–orbit coupling, r²SCAN gives it a gap of about 0.1 eV, so the linear response wasn't started. The crystal may be a semiconductor, or a semimetal whose small pockets that mesh misses.", "The remaining notes are on the crystal's structure and ground state.", "The ground state's bands, in r²SCAN+rVV10, touch or overlap only slightly, and that functional can close a real gap."]}, "run_times": {"this_property": ["r²SCAN single point (14 atoms, 49 k-points): 12 s on 4 vCPUs (AMD EPYC).", "r²SCAN relaxation, 2 runs (14 atoms): 9 s (49 k-points, 7 steps) and 10 s (100 k-points, 5 steps) on 16 vCPUs (AMD EPYC).", "Together these used 5.9 vCPU-minutes."]}}